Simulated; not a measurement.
{"formula": "Ba3Bi2TeO9", "space_group": "P-3c1", "property": "an insulator's gap by self-consistent GW, the same whatever the starting functional", "method": {"name": "QSGW, starting from the crystal as relaxed in r²SCAN", "program": "VASP 6.6.1; our DFT code", "as_run": ["QSGW, by VASP on top of our DFT code's G₀W₀, on the structure that r²SCAN relaxed in our DFT code, without spin–orbit coupling or phonons. Starting from HSE06, the levels and orbitals are iterated in both G and the screening."], "by_quantity": ["band gap, least direct gap: QSGW"], "in_general": "Quasiparticle self-consistent GW iterates the levels and orbitals until they reproduce themselves, so it doesn't depend on the starting functional. Its screening lacks the attraction between electrons and holes and is too weak, so its gaps were 0.55 eV wider than measured ones on average over 154 crystals (Großmann and colleagues, 2025). Spin–orbit coupling and phonons, which both narrow gaps, are left out. Our DFT code calculates the first step and VASP the further cycles. Our own scripts extrapolate the first step in plane waves and k-points, add the cycles' change, corrected for their coarse mesh, and interpolate onto denser bands."}, "notes": ["QSGW, by VASP on top of our DFT code's G₀W₀, on the structure that r²SCAN relaxed in our DFT code, without spin–orbit coupling or phonons. Starting from HSE06, the levels and orbitals are iterated in both G and the screening."], "values": {"band_gap_by_QSGW_in_eV": 4.51, "least_direct_gap_by_QSGW_in_eV": 4.64}, "structure": {"cell": {"a": 6.212, "c": 14.819}, "sites": [["Ba", "2a", 0, 0, 0.25], ["Ba", "4d", "1/3", "2/3", 0.081], ["Bi", "4d", "1/3", "2/3", 0.3324], ["Te", "2b", 0, 0, 0], ["O", "6f", 0.4459, 0, 0.25], ["O", "12g", 0.0759, 0.2857, 0.9248]], "relaxed_in": "r²SCAN", "starting_structure": "a measured one from the Crystallography Open Database"}, "notes_on_the_results": {"notes": ["Band gap by QSGW: 4.51 eV, indirect, from a point near k = (0.01, 0.25, 0.11) to Γ. At their nearest, the two edges' k-points lie 0.30 Å⁻¹ apart. The least direct gap is 4.64 eV, at Γ. Here k is in the reciprocal axes of the conventional cell.", "Between the two edge states HSE06 gives a gap of 3.14 eV, one step of GW from it gives 3.86 and QSGW gives 4.51.", "Spin–orbit coupling narrows r²SCAN's gap by 0.84 eV, which isn't included."], "on_the_method": {"caveats": ["The numerical error is about ±0.17 eV, its largest part from interpolating between the mesh's k-points."], "uncertainty_of_the_calculation": {"band gap": "0.17 eV"}}}, "run_times": {"this_calculation": ["Our DFT code, G₀W₀@HSE06 quasiparticle energies with their ground state (30 atoms, 4 k-points, 1,255 bands, 100 eV screening cutoff): 71 s on 4 vCPUs (Intel Xeon).", "Our DFT code, G₀W₀@HSE06 quasiparticle energies with their ground state (30 atoms, 9 k-points, 1,255 bands, 100 eV screening cutoff): 38 s on 16 vCPUs (AMD EPYC).", "Our DFT code, G₀W₀@r²SCAN quasiparticle energies with their ground state, 2 runs (30 atoms, 1 k-point): 15 s (1,255 bands, 100 eV screening cutoff) and 41 s (1,356 bands, 105 eV screening cutoff) on 4 vCPUs (Intel Xeon).", "Our DFT code, G₀W₀@r²SCAN quasiparticle energies with their ground state (30 atoms, 1 k-point, 2,529 bands, 165 eV screening cutoff): 37 s on 16 vCPUs (Intel Xeon).", "Our DFT code, G₀W₀@r²SCAN quasiparticle energies with their ground state (30 atoms, 1 k-point, 4,860 bands, 260 eV screening cutoff): 71 s on 60 vCPUs (AMD EPYC).", "Our DFT code, r²SCAN single point with band energies, 2 runs (30 atoms, 36 k-points, bands at 2 k-points): 11 to 15 s each on 4 vCPUs (Intel Xeon).", "Our DFT code, r²SCAN+SOC single point with band energies (30 atoms, 36 k-points, with a search for the band edges over many further k-points): 32 s on 16 vCPUs (AMD EPYC)."]}}